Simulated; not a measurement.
{"formula": "Bi2S6O21", "space_group": "P-1", "property": "point defect", "of": {"defect": "O vacancy", "site": ["O", "2i", 0.2256, 0.703, 0.0254]}, "method": {"name": "r²SCAN supercell at one k-point, searched from several starting structures in PBEsol, corrected for its size, and set against HSE06's band edges, with the energies of the states that are stable or nearly so from a larger supercell of 232 atoms", "program": "VASP 6.6.1, with our DFT code for the band edges and the permittivity, and pydefect 0.10.1 for the correction", "known_error": "Seven anion vacancies' levels were 0.6 eV from measured ones on average; formation energies were 0.5 eV off for Schottky and Frenkel pairs, nearly all in halides, and a like calculation of neutral oxygen vacancies was 0.8 eV off; those tests had no larger supercell."}, "notes": ["The remaining notes are on the crystal's structure and ground state.", "With spin–orbit coupling a gap in r²SCAN is usually too narrow, so it needn't be nearer the real one than the gap without."], "caution": "Some of these results are doubtful; see the notes after them.", "structure": {"cell": {"a": 6.623, "b": 10.239, "c": 11.66, "alpha": 90.78, "beta": 96.42, "gamma": 94.46}, "sites": [["Bi", "2i", 0.0821, 0.0927, 0.2639], ["Bi", "2i", 0.3326, 0.4138, 0.7196], ["S", "2i", 0.0812, 0.8112, 0.4512], ["S", "2i", 0.1413, 0.445, 0.2375], ["S", "2i", 0.172, 0.1672, 0.9297], ["S", "2i", 0.2023, 0.6686, 0.9063], ["S", "2i", 0.4268, 0.0694, 0.7733], ["S", "2i", 0.4586, 0.7022, 0.5398], ["O", "2i", 0.0028, 0.9106, 0.1304], ["O", "2i", 0.0054, 0.5087, 0.6904], ["O", "2i", 0.0236, 0.422, 0.1108], ["O", "2i", 0.0314, 0.8035, 0.569], ["O", "2i", 0.0747, 0.2476, 0.6344], ["O", "2i", 0.16, 0.9409, 0.42], ["O", "2i", 0.1761, 0.7761, 0.8259], ["O", "2i", 0.1834, 0.1666, 0.0529], ["O", "2i", 0.206, 0.2969, 0.8826], ["O", "2i", 0.2148, 0.3203, 0.2734], ["O", "2i", 0.2256, 0.703, 0.0254], ["O", "2i", 0.2433, 0.0081, 0.707], ["O", "2i", 0.2609, 0.7162, 0.442], ["O", "2i", 0.306, 0.5423, 0.2217], ["O", "2i", 0.3455, 0.5789, 0.8708], ["O", "2i", 0.3702, 0.0881, 0.9049], ["O", "2i", 0.3736, 0.6258, 0.6294], ["O", "2i", 0.4087, 0.0141, 0.2096], ["O", "2i", 0.4178, 0.3733, 0.5282], ["O", "2i", 0.4577, 0.1683, 0.426], ["O", "2i", 0.4846, 0.1992, 0.7338]], "relaxed_in": "r²SCAN", "starting_structure": "a calculated one from the Materials Project"}, "values": {"host_band_gap_eV": 5.95, "stable_charges": [2, 0, -1, -2], "further_charges_may_be_stable": true, "transition_levels": [{"charges": "+2/0", "above_valence_band_eV": 1.4, "below_conduction_band_eV": 4.55}, {"charges": "0/-1", "above_valence_band_eV": 3.9, "below_conduction_band_eV": 2.05}, {"charges": "-1/-2", "above_valence_band_eV": 5.05, "below_conduction_band_eV": 0.91}], "formation_energy_with_fermi_level_at_valence_band_top_eV": {"+2": -2.58, "+1": -1.02, "0": 0.22, "-1": 4.12, "-2": 9.17}, "formation_energy_with_fermi_level_in_mid_gap_eV": 0.22, "growth_for_these_energies": {"favours_the_defect": "most", "chemical_potentials_from_elements_at_0_K_eV": {"O": -1.61}, "in_equilibrium_with": ["elemental S", "solid Bi₂(SO₄)₃ from the Materials Project"]}, "opposite_growth": {"chemical_potentials_from_elements_at_0_K_eV": {"O": -1.1}, "in_equilibrium_with": ["O₂ gas at 1000 K and 1 bar"], "adds_to_formation_energy_eV": 0.51}, "unpaired_electrons": {"+2": 0, "0": 0, "-1": 1, "-2": 0}, "capture_of_a_carrier": {"charge_before": -1, "captures": "hole", "zero_phonon_line_eV": 3.9, "relaxation_energy_eV": 1.81, "mean_phonon_energy_meV": 69, "huang_rhys_factor": null, "classical_barrier_to_nonradiative_capture_eV": 0.6, "emission_peak_if_radiative_eV": 2.09, "emission_width_at_300_K_eV": 0.89}}, "ground_state": {"method": "r²SCAN", "program": "our DFT code", "energy_above_hull_meV_per_atom": 0, "magnetic_order": "none"}, "notes_on_the_results": {"notes": ["Charges from +2 to −2 were calculated, in a supercell of 116 atoms whose images lie 11.8 Å apart. There, at one mean-value k-point, away from Γ, VASP relaxed about 50 defect structures with PBEsol, and then, with r²SCAN, the best at each charge that the defect held. A relaxation stops, often at its first step in the second functional, once it is predicted to gain under 4 meV more in the first or 8 meV in the second, and that gain is counted. One that runs out of steps may have up to 50 meV left. The size correction (after Kumagai and Oba) uses a static permittivity of 9.9 to 17.2 by axis. Each of three sites of O had its own search through the charges. The numbers here are for the site O11, on which the defect costs least in r²SCAN, to within 0.1 eV, in mid-gap. Of the 21 sites that O has, only three were calculated.", "Aligned by the mean electrostatic potential, HSE06's valence-band top lies 0.78 eV below r²SCAN's, and its conduction-band bottom 0.32 eV above r²SCAN's, whose gap is 4.86 eV with the supercell's settings. These values leave out spin–orbit coupling, which narrows the ground state's gap by 1.14 eV. Unless it is said below, a deep level stays put while those edges move, so its depth changes by that edge's shift.", "With r²SCAN, VASP also relaxed the states that are stable or nearly so in a larger supercell, of 232 atoms whose images lie 15.4 Å apart, and corrected them likewise. That changed their energies by −0.13 eV at +2, +0.01 eV at +1, 0.00 eV at 0, +0.01 eV at −1 and +0.10 eV at −2. The results include those changes, while the structures, the relaxation that follows a capture and any other state's energy are the first cell's. Counting from the valence-band top, the first cell alone gave (+2/0) at 1.34 eV; (0/−1) at 3.89 eV; (−1/−2) at 4.95 eV.", "The level (+2/0) takes more than one electron at once (negative U), and there the charge +1 lies 0.17 eV higher.", "At a charge of +2, one O atom nearby moves 1.5 Å, and then has 1 S at 1.53 Å, while one other O atom moves 1.4 Å away from the site. At a charge of 0, its nearest S (at first 1.42 Å away) moves about 0.15 Å inwards. At a charge of −1, with one unpaired electron and 53% of the atoms' spin on one S, its nearest S (at first 1.42 Å away) moves about 0.2 Å inwards. At a charge of −2, its nearest S (at first 1.42 Å away) moves about 0.35 Å inwards.", "At a charge of −1 the defect can capture a hole from the valence-band top, which frees 3.90 eV. The atoms then move, by 6.5 amu^½ Å in mass-weighted distance, and give 1.81 eV to phonons, so the emission peaks at 2.09 eV. Of that relaxation, 0.42 eV is the correction for the cell's size, mostly for the ions' polarisation beyond it. The motion and its forces are only those within the cell. By the forces that set off that motion, the phonons' mean energy is 69 meV, and so the Huang–Rhys factor is 26. That makes the band 0.83 eV wide at half its height in the cold, and 0.89 eV at 300 K. The two states' parabolas cross 0.60 eV up, which is the classical barrier to capture without light. Any error in HSE06's gap passes into these energies. Stiff modes rule the phonons' mean energy, and far softer ones the atoms' motion, so that Huang–Rhys factor can't be trusted. The hole is taken from its band's edge, though by this method it first traps itself in this crystal, by 1.37 eV, which would lower the zero-phonon line by as much. In our tests in GaN, this method's emission peaks were 0.15 to 0.9 eV too low.", "The levels on the other sites are only for information, and are from r²SCAN's energies in the first supercell, counted from HSE06's valence-band top. On O13 it costs 0.48 eV more in mid-gap, and has (+2/0) at 1.92 eV; (0/−2) at 3.63 eV. On O21 it costs 0.49 eV more in mid-gap, and has (+2/0) at 1.93 eV; (0/−1) at 4.07 eV; (−1/−2) at 4.41 eV. Another site is within 0.1 eV of the cheapest somewhere in the gap, and its donor, acceptor and deepest levels may differ from the reported site's by over 0.25 eV, so the real crystal may have both sites' levels.", "Where this defect's charge is +2, an atom has left its site, or a carrier lies some way off, so the defect has no clear centre. The size correction's point charge is then put at whichever of several places, among the defect's parts, makes the correction largest. One point charge describes so extended a defect only roughly, so that energy and its levels are less sure.", "O₂ is taken as no richer than at 1000 K and 1 bar, and all else is at 0 K. With the Fermi level less than 1.29 eV above the valence-band top, or less than 1.83 eV below the conduction-band bottom, its energy is below zero, so it would form until it had pushed the Fermi level back.", "By this method, the last hole at a charge of +2 is bound hardly more deeply, if at all, than one that traps itself in the perfect crystal, which gains 1.37 eV with its self-interaction avoided. So it may belong or pass to the host, and that charge may not be stable. By this method, the last electron at a charge of −1 and −2 is bound hardly more deeply, if at all, than one that traps itself in the perfect crystal, which gains 2.13 eV with its self-interaction avoided. So it may belong or pass to the host, and those charges may not be stable. Only the nearest neighbours are listed, so longer bonds may be left out. An element's sites are numbered in the order in which the structure lists them. In such a compound of Bi, HSE06's gap may be too wide as well as too narrow, and the levels' depths err with it. The edges' error also passes into the formation energies of charged states, and of those with a shallow or localised carrier.", "At +2 the search also started with the cation that has lost its O bonded to another anion nearby. Where that left a charge with several likely forms, r²SCAN relaxed each, and chose among them. A lower form that none of the starts leads to isn't ruled out.", "The remaining notes are on the crystal's structure and ground state.", "The ground state's band edges weren't searched for again with spin–orbit coupling, so its gap with that may be too wide.", "Without spin–orbit coupling, a wide gap in r²SCAN of an oxide of Bi is typically within about 10% of the measured edge of absorption."]}, "run_times": {"this_property": ["Our DFT code, r²SCAN single point, 2 runs (58 atoms): 15 s (16 k-points) and 37 s (60 k-points) on 16 vCPUs (AMD EPYC).", "Our DFT code, HSE06 single point with band energies (58 atoms, 8 k-points, bands at 4 k-points): 5.1 min on 32 vCPUs (AMD EPYC).", "Our DFT code, r²SCAN single point with band energies (58 atoms, 30 k-points, bands at 4 k-points): 27 s on 16 vCPUs (AMD EPYC).", "Our DFT code, r²SCAN DFPT Γ-point phonons, permittivity and Born charges with their ground state (58 atoms, 16 k-points, further k-points of its own for the field's response): 5.3 min on 16 vCPUs (AMD EPYC).", "pydefect, finite-size charge corrections, 64 runs: 2 to 5 s each on 4 vCPUs (AMD EPYC), summing to 3.2 min.", "Its runs, timed or not, include those on the perfect crystal, and any on an element, but not those behind its hull of competing phases."]}}